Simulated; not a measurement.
{"formula": "Ca3Zn2Ga", "space_group": "P4/mmm", "property": "plasma frequency and Fermi velocity", "method": {"name": "r²SCAN", "program": "The DFT code and BoltzTraP2 26.3.1", "known_error": "In our tests on 28 metals, its plasma frequencies missed the measured ones by 13% in the median and were mostly too high, most of all in the magnets Fe and FeSn, at 1.7 and 2.6 times the measured."}, "notes": ["BoltzTraP2 interpolated the bands from 2223 irreducible k-points. The sums over the Fermi surface are at 300 K, without spin–orbit coupling. The plasma frequency is Drude's, unscreened. All electrons are taken to have one mean free path λ, which isn't calculated. Correlations that make electrons heavier are left out."], "caution": "The crystal's structure or ground state is in some doubt; see the notes after the results.", "structure": {"cell": {"a": 3.655, "c": 10.944}, "sites": [["Ca", "1a", 0, 0, 0], ["Ca", "2g", 0, 0, 0.3335], ["Zn", "2h", 0.5, 0.5, 0.1689], ["Ga", "1d", 0.5, 0.5, 0.5]], "relaxed_in": "r²SCAN", "starting_structure": "a calculated one from the Alexandria database"}, "values": {"plasma_frequency_eV": 5.65, "rms_fermi_velocity_1e5_m_per_s": 7.75, "resistivity_times_mean_free_path_1e-16_ohm_m2": 12.6, "lowest_plasma_frequency_eV": 5.01, "highest_plasma_frequency_eV": 5.94, "resistivity_times_mean_free_path_along_best_axis_1e-16_ohm_m2": 11.1, "resistivity_times_mean_free_path_along_worst_axis_1e-16_ohm_m2": 17.1}, "ground_state": {"method": "r²SCAN", "program": "dft", "energy_above_hull_meV_per_atom": 45, "magnetic_order": "none"}, "notes_on_the_results": {"notes": ["The plasma frequency is 5.94 eV in the ab plane and 5.01 along c, with a root mean square of 5.65. On their own k-mesh, these sums have 0.49 states per eV and atom at the Fermi level.", "The resistivity times λ is 11.1 × 10⁻¹⁶ Ω m² in the ab plane and 17.1 along c, with a harmonic mean of 12.6.", "The remaining notes are on the crystal's structure and ground state.", "Another structure of this formula, one from Alexandria in space group P-3m1, lies 11 meV per atom below the crystal."]}, "run_times": {"this_property": ["r²SCAN single point with band energies, 2 runs (6 atoms, 324 k-points): 14 s (bands at 60 k-points) and 15 s (bands at 140 k-points) on 4 vCPUs (AMD EPYC).", "r²SCAN single point with band energies, 7 runs (6 atoms, 324 k-points): from 7 s (bands at 320 k-points) to 20 s (bands at 2,223 k-points) on 16 vCPUs (AMD EPYC), summing to 75 s.", "BoltzTraP2, band interpolation and Boltzmann transport, 5 runs (6 atoms, 6 bands): from 11 s (60 irreducible k-points) to 38 s (2,223 irreducible k-points) on 4 vCPUs (AMD EPYC), summing to 91 s.", "Together these used 28 vCPU-minutes."]}}